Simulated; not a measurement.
{"formula": "Cs2AgSbCl6", "space_group": "Fm-3m", "property": "the band gap in LAK, TASK, mTASK or HLE17, semilocal stand-ins for a hybrid", "method": {"name": "a meta-GGA made for gaps, starting from the crystal as relaxed in r²SCAN+rVV10", "program": "VASP 6.6.1", "settings": {"functional": "mTASK"}, "run_in": "mTASK", "in_general": "Each meta-GGA is self-consistent on the ground state's structure and magnetic order, without spin–orbit coupling. Against measured gaps, our mean signed errors for s–p semiconductors and for insulators over 4.5 eV were: TASK +0.1 and −0.5 eV, mTASK +0.4 and +0.5, LAK −0.2 and −2.4, HLE17 −0.3 and −1.7, and r²SCAN −0.6 and −2.5. All were low for oxides with empty d shells, and TASK averaged −0.7 in oxides and fluorides. VASP gives the levels, and our own scripts find the band edges. Any check in GPAW calls Libxc through a wrapper of our own for LAK and HLE17, and makes some of its PAW files afresh."}, "values": {"band_gap_in_mTASK_in_eV": 2.19, "excess_of_the_least_direct_gap_over_the_band_gap_in_mTASK_in_eV": 1.08}, "structure": {"cell": {"a": 10.616}, "sites": [["Cs", "8c", 0.25, 0.25, 0.25], ["Ag", "4a", 0, 0, 0], ["Sb", "4b", 0.5, 0.5, 0.5], ["Cl", "24e", 0.2512, 0, 0]], "relaxed_in": "r²SCAN+rVV10", "starting_structure": "a measured one from the Crystallography Open Database"}, "notes_on_the_results": {"notes": ["Band gap in mTASK, by VASP, on the structure that r²SCAN+rVV10 gave: 2.19 eV, indirect, from X to L. The least direct gap is 3.27 eV, at a point near k = (0.84, 0.31, 0.28). Here k is in the reciprocal axes of the conventional cell.", "Band gap in r²SCAN+rVV10 itself, by our DFT code in the ground state: 1.56 eV, indirect, from X to L."]}, "run_times": {"this_calculation": ["VASP, mTASK ground state and band-edge search (10 atoms, 3×3×3 k-mesh): 2.2 min on 16 vCPUs (AMD EPYC)."]}}